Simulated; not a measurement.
{"title": "Cr dissolved in ZrSi₂", "series": ["Cr in silicides, between the sites", "Cr in silicides, on a metal's site", "Cr in silicides, on a non-metal's site", "Guests in ZrSi₂, between the sites", "Guests in ZrSi₂, on the Si site", "Guests in ZrSi₂, on the Zr site"], "method": "Plane-wave PAW DFT in our DFT code, in a neutral periodic cell of the ideal crystal, of fixed size, at 0 K, with no zero-point energy or spin–orbit coupling. The learned potentials PET-MAD-S 1.6 and PET-OMat-S 1.0 proposed starting structures, and give none of the values. r²SCAN relaxed them with quicker settings: a 2×2×2 k-mesh, a smearing of 0.2 eV, coarser grids, larger cores for a host's late metals, and plane waves that fade out around 390 eV. r²SCAN's energies are single points at those structures, on a 5×5×5 mesh (interpolated from a coarser one) with that cutoff at 510 eV and a search for lower electronic and magnetic states, and are extrapolated from a smearing of 0.1 eV to none. PBEsol, RPBE and optB86b-vdW gave single points on the coarse mesh, with spin only where r²SCAN has moments and with those structures stretched to each one's own lattice, and take r²SCAN's correction for the mesh.", "definitions": "A solution energy is that of putting one guest atom in the crystal, and is positive where that costs energy. The guest comes from body-centred cubic Cr, begun antiferromagnetic, whose atoms' moments, in μB, are 2.5 in r²SCAN, 0.0 in PBEsol, 1.4 in RPBE and 0.8 in optB86b-vdW. A removed host atom goes to a reservoir at either of two limits. Each is where the host meets that pure element (hexagonal close-packed Zr; diamond-cubic Si) or, if that comes first, where the other element's vacancies cost nothing. Each method has its own limits, which are named as in r²SCAN. These are outer bounds, which ignore antisites, the host's other compounds and any that the guest would form. A relaxation volume is by how much the defect would swell the crystal at a fixed shape (which the bulk modulus also assumes), from the cell's pressure. The strain energy is roughly what that swelling would take off the solution energy, and hasn't been taken off. A route's highest saddle includes the making of any vacancy, and so is its activation energy in equilibrium, along its easiest direction. Routes and sites that aren't listed aren't compared, and may be lower.", "known_errors": "These solution energies haven't been checked against measurements. Interstitials' barriers in compounds haven't been checked against measurements. In compounds, activation energies were on average 51% off the measured ones, and 9 of 10 were too high. That misses our mark for the values. In tests, a final mesh 1.6 times as dense moved 9 solution energies by 0.03 eV on average (0.9% of their size, and 0.06 eV at most). Cells of twice the size moved 15 solution energies by 0.05 eV on average (1.4% of their size, and 0.19 eV at most). VASP in our DFT code's place moved 9 solution energies by 0.01 eV on average (0.3% of their size, and 0.03 eV at most).", "doubts": ["Some of these results are doubtful; see the notes after them."], "host": {"name": "ZrSi₂", "structure": "ZrSi₂ type (C49)", "space_group": "Cmcm (63)", "r²SCAN lattice constants, Å": [3.688, 14.868, 3.666], "r²SCAN bulk modulus, GPa": 133, "supercell": "120 sites, at least 13.93 Å from their images", "formation energy, eV per atom": {"r²SCAN": -0.66, "PBEsol": -0.76, "RPBE": -0.63, "optB86b-vdW": -0.67}, "r²SCAN mean Bader charges, e": {"Zr": 1.44, "Si": -0.72}, "r²SCAN chemical potentials, in eV from the pure elements'": {"Zr-rich (where Si vacancies cost nothing)": {"Zr": -0.4, "Si": -0.79}, "Si-rich": {"Zr": -1.99, "Si": 0.0}}}, "sites": {"on the Zr site": {"solution energy, eV": {"against pure Zr": {"r²SCAN": 2.9, "PBEsol": 3.01, "RPBE": 2.74, "optB86b-vdW": 2.98}, "Zr-rich (where Si vacancies cost nothing)": {"r²SCAN": 2.5, "PBEsol": 3.01, "RPBE": 2.51, "optB86b-vdW": 2.98}, "Si-rich": {"r²SCAN": 0.91, "PBEsol": 0.73, "RPBE": 0.85, "optB86b-vdW": 0.97}}, "agreement": "r²SCAN, PBEsol, RPBE and optB86b-vdW put its value against pure Zr from 2.74 to 3.01 eV, a spread of 9% of r²SCAN's value.", "in r²SCAN": {"guest's nearest atoms' distances, Å": {"Si": [2.64, 2.64, 2.64, 2.64, 2.69, 2.69, 2.69, 2.69, 3.09, 3.09]}, "guest's Bader charge, e": 0.77, "guest's Bader volume, Å³": 11.7, "guest's moment, μB": 2.95, "relaxation volume, Å³": -6.1, "guest's moment in the other methods, μB": {"PBEsol": 1.93, "RPBE": 2.45, "optB86b-vdW": 2.19}, "those distances in the perfect crystal, Å": {"Si": [2.72, 2.72, 2.72, 2.72, 2.82, 2.82, 2.82, 2.82, 2.98, 2.98]}, "guest's distance from the site, Å": 0.21, "largest move of a host atom, Å": 0.11, "strain energy of the fixed cell, eV": 0.01, "atoms around the guest (x y z from it, Å)": "Si 1.82 -1.90 0.00; Si -1.82 -1.90 0.00; Si 0.00 -1.92 1.82; Si 0.00 -1.91 -1.82; Si 1.77 0.95 1.79; Si -1.77 0.95 1.79; Si 1.77 0.95 -1.79; Si -1.77 0.95 -1.79; Si 1.81 2.50 0.00; Si -1.81 2.50 0.00"}}, "on the Si site": {"solution energy, eV": {"against pure Si": {"r²SCAN": 1.16, "PBEsol": 1.88, "RPBE": 1.35, "optB86b-vdW": 1.66}, "Zr-rich (where Si vacancies cost nothing)": {"r²SCAN": 0.37, "PBEsol": 0.74, "RPBE": 0.52, "optB86b-vdW": 0.66}, "Si-rich": {"r²SCAN": 1.16, "PBEsol": 1.88, "RPBE": 1.35, "optB86b-vdW": 1.66}}, "agreement": "r²SCAN, PBEsol, RPBE and optB86b-vdW put its value against pure Si from 1.16 to 1.88 eV, a spread of 62% of r²SCAN's value.", "in r²SCAN": {"guest's nearest atoms' distances, Å": {"Si": [2.6, 2.6, 2.6, 2.6, 3.34, 3.34, 3.38], "Zr": [2.9, 2.9, 2.91, 2.91]}, "guest's Bader charge, e": 0.41, "guest's Bader volume, Å³": 13.7, "guest's moment, μB": 3.62, "relaxation volume, Å³": 3.5, "those distances in the perfect crystal, Å": {"Si": [2.6, 2.6, 2.6, 2.6], "Zr": [2.82, 2.82, 2.82, 2.82]}, "guest's distance from the site, Å": 0.02, "largest move of a host atom, Å": 0.13, "strain energy of the fixed cell, eV": 0.0, "atoms around the guest (x y z from it, Å)": "Si 1.85 0.01 -1.83; Si 1.85 0.01 1.83; Si -1.85 0.01 1.83; Si -1.85 0.01 -1.83; Zr 0.00 -2.17 1.92; Zr 0.00 -2.17 -1.92; Zr -1.92 2.19 0.00; Zr 1.92 2.19 0.00; Si 1.80 -2.81 0.00; Si -1.80 -2.81 0.00; Si 0.00 2.86 -1.80; Si 0.00 2.86 1.80", "each Wyckoff site's energy over the lowest, with the quicker settings, eV": [["4c", 0.32], ["4c", 0.0]]}}, "added, as an interstitial": {"solution energy, eV": {"r²SCAN": 0.57, "PBEsol": 0.44, "RPBE": 0.41, "optB86b-vdW": 0.45}, "agreement": "r²SCAN, PBEsol, RPBE and optB86b-vdW put it from 0.41 to 0.57 eV, a spread of 28% of r²SCAN's value.", "in r²SCAN": {"form": "The guest lies off the sites, 1.99 Å from the nearest.", "guest's nearest atoms' distances, Å": {"Si": [2.24, 2.24, 2.24, 2.24, 2.28], "Zr": [2.87]}, "guest's Bader charge, e": -0.13, "guest's Bader volume, Å³": 11.5, "guest's moment, μB": 0.0, "relaxation volume, Å³": 13.8, "atoms around the guest (x y z from it, Å)": "Si 0.00 -0.83 -2.08; Si 0.00 -0.83 2.08; Si -2.08 -0.84 0.00; Si 2.08 -0.84 0.00; Si 0.00 2.28 0.00; Zr 0.00 -2.87 0.00; Zr -1.85 1.35 1.86; Zr 1.85 1.35 -1.86; Zr 1.85 1.35 1.86; Zr -1.85 1.35 -1.86", "strain energy of the fixed cell, eV": 0.04}}}, "compared": {"Zr-rich (where Si vacancies cost nothing)": {"lowest of these sites": {"r²SCAN": "Si site", "PBEsol": "interstitial", "RPBE": "interstitial", "optB86b-vdW": "interstitial"}, "each route's highest saddle over the guest on its lowest site, eV": {"as an interstitial": {"r²SCAN": 3.5, "PBEsol": 3.68, "RPBE": 3.4, "optB86b-vdW": 3.65}, "by Zr vacancies": {"r²SCAN": 9.31, "PBEsol": 10.22, "RPBE": 8.89, "optB86b-vdW": 9.84}}, "lowest of these routes": {"r²SCAN": "as an interstitial", "PBEsol": "as an interstitial", "RPBE": "as an interstitial", "optB86b-vdW": "as an interstitial"}}, "Si-rich": {"lowest of these sites": {"r²SCAN": "interstitial", "PBEsol": "interstitial", "RPBE": "interstitial", "optB86b-vdW": "interstitial"}, "each route's highest saddle over the guest on its lowest site, eV": {"as an interstitial": {"r²SCAN": 3.3, "PBEsol": 3.68, "RPBE": 3.4, "optB86b-vdW": 3.65}, "by Zr vacancies": {"r²SCAN": 5.94, "PBEsol": 5.66, "RPBE": 5.57, "optB86b-vdW": 5.82}}, "lowest of these routes": {"r²SCAN": "as an interstitial", "PBEsol": "as an interstitial", "RPBE": "as an interstitial", "optB86b-vdW": "as an interstitial"}}}, "notes_on_the_results": {"doubts": ["In r²SCAN the guest and a vacancy on the Zr sites still repel by 0.22 eV when 6.34 Å apart. If that comes from the cell's size, that site's solution, binding and activation energies are off by up to as much.", "The route by Zr vacancies has doubts, which its own record lists."]}, "run_times": ["r²SCAN relaxation of the perfect supercell, in our DFT code (120 atoms): 83 s on 16 vCPUs (AMD EPYC).", "r²SCAN single points at the full cutoff, on the fine mesh with a search for lower electronic states, and on the coarse mesh, in our DFT code, 8 runs (120 to 121 atoms): 29 to 57 s each on one H100.", "single points in PBEsol, RPBE, optB86b-vdW, in our DFT code, 4 runs (120 to 121 atoms): 12 to 93 s each on one H100.", "relaxations of a reference crystal or molecule in each functional, in our DFT code, 8 runs (2 to 8 atoms): 6 to 105 s each on 8 vCPUs (AMD EPYC, AMD EPYC 9755).", "a search for single sites' forms with the learned potential PET-MAD-S 1.6, which only proposes structures, 2 runs (120 atoms): 108 to 279 s each on 4 vCPUs (AMD EPYC).", "r²SCAN relaxations of one site, in our DFT code, 2 runs (120 atoms): 306 to 688 s each on 8 vCPUs (AMD EPYC 9755).", "a search for forms and paths with the learned potential PET-MAD-S 1.6, which only proposes structures (121 atoms): 3,005 s on 8 vCPUs (AMD EPYC).", "a stretch of the search for the lowest path, which is many r²SCAN relaxations and elastic bands, in our DFT code, 2 runs (121 atoms): 862 to 1,982 s each on one H100.", "a search for forms and paths with the learned potential PET-OMat-S 1.0, which only proposes structures (121 atoms): 864 s on 8 vCPUs (Intel Xeon)."]}